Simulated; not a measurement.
{"fragment": "P", "formula": "P", "face": "Ni₂Al₃(10-11)", "about": "Part of a network of reactions for the thermal atomic layer deposition of Ni2Al3 on itself. The slab was cut from the crystal at rev-vdW-DF2's lattice (a = 4.023, c = 4.895 Å), and is 8.5 Å thick, with its lowest 56% of atoms held and Al outermost. In rev-vdW-DF2 it had the lowest surface energy of 27 endings of 9 low-index faces that aren't polar, each in its smallest cell, at chemical potentials midway between those of the film's equilibria with its two neighbouring solids. In rev-vdW-DF2's tests of this slab with Cl, CO and an adatom, a finer k-mesh than the energies' moved an energy of adsorption by up to 0.01 eV (0.9%), a wider cell (where the site was the same) by 0.01 eV (0.9%), and more held layers by 0.04 eV (2.9%), where the percentages are of those energies' mean size.", "method": "Plane-wave PAW DFT. rev-vdW-DF2 made the structures and vibrations, from starts that learned potentials proposed, and r²SCAN+rVV10, optB88-vdW and RPBE are single points on those structures. optB88-vdW is close kin to rev-vdW-DF2, so their agreement shows little, and RPBE has no dispersion, so it binds large fragments too weakly. A star marks what is adsorbed. Each fragment is alone in its cell on a clean face, where a film that grows is crowded and rough. Energies are electronic, with no zero-point energy unless they say so. The slab is Al60Ni30, with its lowest 50 atoms held, in a cell of 1.21 nm² by 22.5 Å, with a dipole correction. Its k-mesh is 2×2 shifted for structures and 3×3 for energies, which are extrapolated from a Gaussian smearing of 0.2 eV. Each energy had a search for lower electronic states. rev-vdW-DF2's also tested for a magnet, and the other methods have spin only where it found one. Free molecules and solids were relaxed in rev-vdW-DF2 too, in cells and meshes of their own, and each method has one cutoff for them and the slab. Atoms count as bonded within 1.22 times the sum of their covalent radii plus 0.1 Å, and hollows of different stacking aren't told apart. Wavenumbers are with the slab held still, so by the reduced mass the stretch of a bond to one of its atoms is too low, by up to about half where that atom is much the lighter.", "search": "The learned potential PET-MAD relaxed 32 starts, which were made by docking it at random sites. Another learned potential relaxed 48 more starts. DFT relaxed 2 of the proposed structures.", "known_errors": ["Against 9 binding energies of H, O and small molecules on Ru, Rh and Ir, derived from measurements, the mean absolute error was 0.33 eV (29% of the mean size) in rev-vdW-DF2, 0.49 (43%) in r²SCAN+rVV10, 0.33 (29%) in optB88-vdW and 0.29 (25%) in RPBE. In rev-vdW-DF2, all of them were too strong. RPBE's error is mostly that of NH₃ and two alkanes, which it binds too weakly or not at all. In rev-vdW-DF2, 7 differences between them of over 0.2 eV (0.61 on average) were 25% off, and 100% had the right sign. So rev-vdW-DF2 missed our pass mark (0.2 eV and 25%, with differences under 50% off and 85% right in sign). Trends between faces are barely tested. No measured case had a halogen, a precursor or a large ligand, or was on Mo or a compound.", "No measured case had B, Si, P, a bare cluster or a C–C scission, and the error in an energy of formation grows with each atom.", "A random 75 early fragments were searched again, about three times as hard and from another seed. In rev-vdW-DF2 that found a state over 0.1 eV lower (3% of a mean formation energy) in 6 of them, by at most 0.8 eV. The larger ones among them had had about 50 to 65 starts on PET-MAD, where later ones have 112."], "formation_energy_eV": {"reaction": "PH3(g) → P* + 1.5 H2(g)", "rev-vdW-DF2": -2.06, "r²SCAN+rVV10": -2.25, "optB88-vdW": -2.07, "RPBE": -1.81, "range": "0.44 eV, 21% of their mean size (0.19 eV without RPBE)", "signs": "agree"}, "in_rev-vdW-DF2": {"bonded": "P to 4 Al", "bonds_to_the_slab_Å": {"P1–Al(s)": [2.41, 2.42, 2.49, 2.49]}, "bader_charge_e": -2.04, "work_function_eV": {"clean": 3.87, "with_it": 4.08}, "largest_move_of_a_slab_atom_Å": 0.16, "wavenumbers_cm-1": "200 232 282", "poses_and_their_eV_above_it_on_the_structures_mesh": [["P to 4 Al", 0.0], ["P to 4 Al and 1 Ni", 0.59]], "structure_Å": "P1 0.00 0.00 1.52; Al(s) -1.71 1.02 0.03; Al(s) 1.71 -1.02 0.03; Al(s) 0.98 1.63 0.02; Al(s) -0.96 -1.61 0.01"}, "run_times": ["a search for a fragment's poses with the learned potential PET-MAD (91 atoms): 109 s on 16 vCPUs (Intel Xeon).", "relaxations with a learned potential, and not DFT (91 atoms): 3 s on one shared H100.", "rev-vdW-DF2 relaxation of a slab, 3 runs (90 to 91 atoms): 31 to 35 s each on 16 vCPUs (AMD EPYC).", "rev-vdW-DF2 single point on a slab, with a search for lower electronic states, 3 runs (90 to 91 atoms): 27 to 295 s each on 16 vCPUs (AMD EPYC, Intel Xeon).", "r²SCAN+rVV10 single point on a slab, with a search for lower electronic states, 2 runs (90 to 91 atoms): 115 to 161 s each on 16 vCPUs (AMD EPYC, Intel Xeon).", "optB88-vdW single point on a slab, with a search for lower electronic states, 2 runs (90 to 91 atoms): 38 to 48 s each on 16 vCPUs (AMD EPYC).", "RPBE single point on a slab, with a search for lower electronic states, 2 runs (90 to 91 atoms): 39 to 41 s each on 16 vCPUs (AMD EPYC).", "rev-vdW-DF2 force constants of an adsorbate by finite differences in the DFT code (91 atoms): 103 s on 16 vCPUs (AMD EPYC)."]}